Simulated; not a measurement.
{"formula": "Ti3Pt2Zn", "space_group": "Pmma", "property": "orbital make-up of the electronic states", "method": {"name": "r²SCAN, with Löwdin's projections of the states", "program": "our DFT code", "known_error": "In our tests on 61 crystals, our DFT code and VASP agreed within 0.05 eV on a centre and 1 point on a share nine times in ten, but another choice of orbitals often changes a share by 10 to 60% of itself, and typically moves a centre by 0.1 eV, or by 0.3 for an early metal's d and 0.7 for a metal's p."}, "notes": ["Our DFT code projects the states on free atoms' orbitals, made orthogonal by Löwdin's method, and our own script averages over energy, so counts and shares are approximate.", "A shell's centre is the mean energy of the middle 80% of its filled states, over all its element's atoms, and its marks are the means around their 10% and 90% points. Its count includes its share of the bonds, so a formally empty shell has one too.", "In our tests against measurement (in arXiv:1505.05245 and arXiv:2007.11150), r²SCAN put the d states of Zn and Cd 1.6 to 3.2 eV too high.", "Energies are from the Fermi level, and states are counted down to −12 eV, or −17 for Ti 3d and Zn 3d. A shell may have gaps between its marks, so its centre is a mean and needn't be a level. Weight in a distant band can pull a mark far out, and the centre too.", "Densities of states are of both spins, and are converged to about 5%, except beside narrow peaks and in dips. Those at the Fermi level are averaged over about 0.1 eV, so beside a steep edge they take in its tail.", "The rest of the states lies in shells that aren't named, such as most elements' outer s, or in no orbital, as between the atoms. Most metals' empty p shells aren't projected on, so their neighbours' counts and shares take in part of that weight.", "These states are calculated without spin–orbit coupling, which would split Pt 5d.", "The remaining notes are on the crystal's structure and ground state.", "r²SCAN can give a metal moments that are too large, or that the real one lacks, and can choose the wrong order."], "structure": {"cell": {"a": 13.623, "b": 2.83, "c": 4.783}, "sites": [["Ti", "2e", 0.25, 0, 0.0246], ["Ti", "4i", 0.08, 0, 0.6688], ["Pt", "4j", 0.0882, 0.5, 0.167], ["Zn", "2f", 0.25, 0.5, 0.5196]], "relaxed_in": "r²SCAN", "starting_structure": "a calculated one, made by putting other elements into a structure from the Materials Project or the Crystallography Open Database and relaxing it with the learned potential PET-OMat"}, "values": {"filled_shells": {"Ti 3d": {"electrons_per_atom": 3.0, "centre_eV": -1.99, "lower_mark_eV": -5.3, "upper_mark_eV": -0.4}, "Pt 5d": {"electrons_per_atom": 8.9, "centre_eV": -4.27, "lower_mark_eV": -5.7, "upper_mark_eV": -2.5}, "Zn 3d": {"electrons_per_atom": 9.9, "centre_eV": -7.5, "lower_mark_eV": -7.7, "upper_mark_eV": -7.1}}, "states_at_the_fermi_level_per_eV_per_atom": 0.4, "mean_states_per_eV_per_atom_in_ranges_from_the_fermi_level": {"−1.5 to 0 eV": 0.75, "−0.3 to 0 eV": 0.46, "0 to 0.3 eV": 0.54, "0 to 1.5 eV": 0.99}, "shares_at_the_fermi_level_percent": {"Ti 3d": 73, "Pt 5d": 14, "the rest": 13}, "states_at_the_fermi_level_per_eV_per_atom_of_its_element": {"Ti 3d": 0.59, "Pt 5d": 0.17, "Zn 3d": 0.01}}, "ground_state": {"method": "r²SCAN", "program": "our DFT code", "energy_above_hull_meV_per_atom": 42, "magnetic_order": "antiferromagnetic"}, "notes_on_the_results": {"notes": ["Within 1.5 eV of the Fermi level the density of states, per eV and atom and averaged over about 0.1 eV, is highest (1.28) at +1.00 eV. Within 1.5 eV of the Fermi level it is lowest (0.39) at −0.05 eV."]}, "run_times": {"this_property": ["Our DFT code, r²SCAN single point with density of states (24 atoms, 156 k-points, 805-point k-mesh for the density of states, spin-polarised): 1.7 min on 16 vCPUs (AMD EPYC)."]}}